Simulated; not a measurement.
{"formula": "EuOBr", "space_group": "P4/nmm", "property": "barrier to an atom's migration", "of": {"atom": "Br", "mechanism": "vacancy", "path": "the easiest"}, "method": {"name": "r²SCAN+rVV10 in a supercell, on paths from nudged elastic bands in the learned potential PET-OMat", "program": "The DFT code, with UPET 0.3.1 and ASE 3.30 for the paths", "known_error": ""}, "notes": ["The barrier is the least energy, above the lowest form of one isolated vacancy, at which the hops that were found join into an endless path. The energy to make the vacancy, its binding to other defects, and zero-point motion are left out.", "The supercell has 48 atoms and repeats every 11.0 Å, with the crystal's lattice held. The vacancy is neutral, since the crystal comes out as a metal. If the real one has a gap, its vacancy may be charged, and have another barrier.", "The potential's own figures come from structures that the learned potential PET-OMat relaxed and DFT didn't. The potential was trained on PBE.", "Within one search, any second potential only recalculates the energies, with no atom moved, and its figures aren't given here.", "The search follows a limited number of forms and hops, and can miss a lower path.", "Fixed settings of the search for hops, unless a run says otherwise: BFGS relaxes the defect's forms to 0.015 eV/Å or for 150 steps, whichever comes first. Each hop is first relaxed halfway along, in up to 5 of the roomiest ways past the atoms in between. Only hops that may bear on a barrier, and a few more, get a band, by one of those ways. Another way gets one only if its middle lies below that band's top, so a lower way can be missed. A band starts with 5 to 9 images between its ends, and has springs of 1 eV/Å² and the improved tangent. FIRE moves it to 0.3 eV/Å or for 25 steps, and then, with its top image climbing and looser limits for the others, to 0.04 eV/Å or for 80 steps. A band that passes a resting place is split there. A top image that hasn't settled is then moved on its own, by BFGS. A hop is given up if its ends relax to other places, if over 0.12 eV/Å is left on its top image, or if an atom jumps over 2.2 Å between images. In a larger cell BFGS relaxes each form and saddle to 0.01 eV/Å or for 110 steps, with a saddle kept from moving along its unstable mode, or along its band if none is found. It counts as lost there if its fastest atom's distance to one of its 4 nearest neighbours changes by over 0.3 Å. Any band still running 120 minutes into the search is stopped, and so is any relaxation at 180 minutes.", "Fixed settings of the denser bands in PET-OMat: up to 12 hops that still have no saddle, and may decide the easiest path or the barrier that was asked for, get such bands from two starts, and keep the lower. Those have 7 to 35 images between their ends, whatever number the run has set, and springs of 5 eV/Å². FIRE moves them whole for up to 250 steps, and only then do their top images climb, by BFGS. They are given up 220 minutes into the search, and in this potential the search's other two limits on time are 180 minutes longer than usual.", "Fixed settings of DFT's correction of a hop: it takes up to 10 quasi-Newton steps, which start from the potential's force constants and move no atom over 0.2 Å. They end once the next is predicted to change the energy by under 0.02 eV, or 0.06 after the last that is allowed, and that change is added. A saddle whose first forces reach 0.15 eV/Å (rms) is also tested by a step off it, if any step is left.", "The remaining notes are on the crystal's structure and ground state.", "r²SCAN can make the volume of a compound of divalent Eu 5% too small. It also binds trivalent Eu too weakly, by about 0.6 eV for each Eu atom beyond its usual error, in our test against measurement."], "caution": "Some of these results are doubtful; see the notes after them.", "structure": {"origin_choice": 2, "cell": {"a": 3.898, "c": 8.072}, "sites": [["Eu", "2c", 0.25, 0.25, 0.1483], ["O", "2a", 0.75, 0.25, 0], ["Br", "2c", 0.25, 0.25, 0.656]], "relaxed_in": "r²SCAN+rVV10", "starting_structure": "a measured one from the Crystallography Open Database"}, "values": {"barrier_eV": 0.69, "path_crosses_the_crystal": "in the ab plane", "hops_calculated_in_DFT": [{"between": "two Br sites", "length_Å": 3.73, "saddle_above_the_lowest_form_eV": 0.69}], "neighbours_of_the_moving_atom": {"at_the_limiting_saddle": "2 Eu at 3.07 Å and 4 O at 4.11 Å", "nearest_other_atom_there": "Br at 3.50 Å", "nearest_Eu_there_had_they_not_moved": "3.16 Å", "nearest_Eu_when_it_is_on_its_lattice_site": "4 at 3.18 Å"}, "by_the_learned_potential_alone": {"barrier_without_size_correction_eV": null, "energies_along_the_limiting_hop_without_size_correction_eV": [0.01, 0.14, 0.37, 0.55, 0.61, 0.55, 0.35, 0.13, 0.0], "limiting_hop_bows_by_Å": 0.0}}, "ground_state": {"method": "r²SCAN+rVV10", "program": "dft", "energy_above_hull_meV_per_atom": 0, "magnetic_order": "ferromagnetic", "kind_of_order_is_decided_in_this_method": false}, "notes_on_the_results": {"notes": ["For the vacancy, DFT's energy is that of a structure which the potential relaxed and DFT didn't, since DFT's forces on it were already small.", "The barrier isn't corrected for the strain between the defect and its periodic copies, which is often worth 0.1 eV. The potential's correction, from a cell of 288 atoms (19.2 Å), wasn't applied, since its energies shift there against each other by up to 0.16 eV, which is more than strain would explain, so the cell's size may matter more than usual. With the larger cell's energies, the potential's own barrier would go from 0.61 to 0.45 eV. No elastic band was run there, and its forms and saddles were only relaxed again, so one of them may have turned into another.", "The supercell's net moment is 97.0 μB with the vacancy at rest, and 97.0 at the saddle. Each was started from one pattern of spins, and other states of the spins or orbitals, which weren't searched, could shift the barrier.", "On the potential's vacancy and saddle, r²SCAN+rVV10 found forces of 0.05 eV/Å (rms). Relaxing the saddle in r²SCAN+rVV10 moved atoms by up to 0.06 Å. That took 1 step for the saddle.", "Of 4 candidate hops, the potential has a finished band for 2. The search dropped 1 of the 4 beforehand, for lying over about 5 eV halfway or for sliding to another resting place. With no correction for the cell's size, it has the limiting hop's top at 0.61 eV. The lowest hop that this calculation left to the potential is one of 3.90 Å along a, with its top at 0.92 eV. Those with no finished band include one of 5.51 Å along ⟨110⟩, whose roughly relaxed middle lies at 3.65 eV.", "No barrier is given for all three directions, since the search in the learned potential found no path in all three directions among the hops of up to 6.3 Å that it screened. It dropped 1 of those, for lying over about 5 eV halfway or for sliding to another resting place. Longer hops weren't tried.", "The potential's own barrier has no value, since the top of a hop that may decide the barrier changes from 0.61 to 0.45 eV between supercells of 48 and 288 atoms. Taken as they stand, its energies give 0.61 eV in this supercell. The cells of the vacancy and the saddle may have ended in different states of their partly filled f shells, which would shift the barrier. PET-OMat takes no spins as input, and learned mostly from parallel ones.", "The remaining notes are on the crystal's structure and ground state.", "Its Eu has a moment of about 6 μB, which marks it as trivalent, or nearly so. The real trivalent ion has no moment in its ground state, since its orbital moment, which is left out here, cancels its spin. r²SCAN+rVV10 also puts its one empty majority-spin 4f level at or just above the Fermi level, which closes any real gap or makes it far too narrow.", "The magnetic order is undecided, since the lowest states are too close to rank with confidence.", "r²SCAN puts europium's filled 4f states too high, which often closes a gap, and then makes its magnetic order unreliable. In that functional the crystal's electrons nearly fill whole bands, so the real one may well be a semiconductor.", "r²SCAN+rVV10 can choose the wrong magnetic order in a metal."]}, "run_times": {"this_property": ["The learned potential PET-OMat, relaxations and nudged elastic bands for a vacancy's hops, then single points of the smaller cell in MACE-MPA-0 (47 atoms, at least 2 paths, minima and saddles relaxed again with 287 atoms): 2.7 min on 16 vCPUs (AMD EPYC).", "The learned potential PET-OMat, finite-difference Hessian to precondition DFT's steps, 2 runs (47 atoms): 22 to 23 s each on 4 vCPUs (Intel Xeon).", "r²SCAN+rVV10 single point, 3 runs (47 atoms, 75 k-points, spin-polarised): 70 s to 4.2 min each on 16 vCPUs, summing to 7.2 min.", "Together these used 2.7 vCPU-hours."]}}